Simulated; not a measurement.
{"formula": "Ag2ScGaSe4", "space_group": "I-4", "property": "surface energy and band edges", "of": {"face": "(1 1 0)", "terminations": ["Se, with AgSc at 0.15 Å beneath it as cut", "AgGaSe2, with Se at 1.96 Å beneath it as cut"]}, "method": {"name": "r²SCAN+rVV10 on a slab, with HSE06 for the band edges that are marked so", "program": "dft", "known_error": "In our tests on ten faces, ionisation energies were on average 0.4 eV off in HSE06 and 0.8 in r²SCAN, and up to 1.1 and 1.7 too low (MgO), and seven faces' affinities 0.3 and 0.4 eV off on average, and up to 0.9 and 1.2; the surface energy is untested."}, "notes": ["The band edges are the crystal's own, and leave out the face's states in the gap, which either side may hold.", "The cut breaks 4.1 Ag–Se (2.63 to 2.65 Å), 2.0 Ga–Se (2.41 Å) and 2.0 Sc–Se (2.57 Å) bonds per nm², for the two new faces together.", "The slab's two sides differ, so its energy and stress are their means, and any pair of numbers is in the order of the terminations.", "The slab is bare and stoichiometric. A learned potential (PET-OMat) chose its cut and starting positions, from which r²SCAN+rVV10 relaxed it, with its middle held. A reconstruction may have been missed.", "The remaining notes are on the crystal's structure and ground state.", "r²SCAN+rVV10 puts Cu's and Ag's filled d levels too high, so such a compound's gap is typically 0.6 to 1.1 eV too narrow, and can close."], "caution": "Some of these results are doubtful; see the notes after them.", "values": {"mean_surface_energy_J_per_m2": 0.49, "ionisation_energy_eV": [6.82, 6.19], "electron_affinity_eV": [5.03, 4.4], "ionisation_energy_hse06_eV": [7.27, 6.59], "electron_affinity_hse06_eV": [4.81, 4.14], "filled_surface_states_above_valence_top_eV": 0.35, "mean_tensile_surface_stress_averaged_over_directions_N_per_m": 0.4, "outer_atoms_move_out_from_slab_middle_A": [{"Se": 0.06}, {"Se": {"least": 0.03, "greatest": 0.43}, "Ga": -0.57, "Ag": -0.66}]}, "structure": {"cell": {"a": 5.967, "c": 11.615}, "sites": [["Ag", "2a", 0, 0, 0], ["Ag", "2c", 0, 0.5, 0.25], ["Sc", "2b", 0, 0, 0.5], ["Ga", "2d", 0, 0.5, 0.75], ["Se", "8g", 0.2278, 0.263, 0.63]], "relaxed_in": "r²SCAN+rVV10", "starting_structure": "a calculated one from the Alexandria database", "slab": {"atoms": 40, "thickness_A": 21.1, "surface_cell": {"a": 7.18, "b": 7.18, "gamma": 108.0}}}, "ground_state": {"method": "r²SCAN+rVV10", "program": "dft", "energy_above_hull_meV_per_atom": 101, "magnetic_order": "none"}, "notes_on_the_results": {"notes": ["Relaxing moves Sc atoms by up to 1.8 Å, so the values are of a face that has rearranged, and may no longer end as it was cut."]}, "run_times": {"this_property": ["The learned potential PET-OMat, first guess at the structure, which DFT may not use (8 atoms): 10 s on 4 vCPUs (AMD EPYC).", "The learned potential PET-OMat, screening and relaxations of candidate slabs, 3 runs (at most 128 atoms): from 90 s (1 face) to 7.6 min (14 faces) on 16 vCPUs (AMD EPYC), summing to 11 min.", "r²SCAN+rVV10 single point, 12 runs (cell with vacuum): from 13 s (32 atoms, 12 k-points) to 90 s (64 atoms, 8 k-points) on 16 vCPUs, summing to 7.5 min.", "r²SCAN+rVV10 single point, 5 runs: from 11 s (8 atoms, 60 k-points) to 41 s (24 atoms, 4 k-points, cell with vacuum) on 4 vCPUs, summing to 2.2 min.", "r²SCAN+rVV10 relaxation in a fixed cell, 8 runs (cell with vacuum): from 21 s (24 atoms, 9 k-points, 6 steps) to 2.9 min (40 atoms, 9 k-points, 11 steps) on 16 vCPUs, summing to 9.6 min.", "r²SCAN+rVV10 single point with band energies, 4 runs (cell with vacuum): from 44 s (40 atoms, 9 k-points, bands at 20 k-points) to 3.7 min (64 atoms, 8 k-points, bands at 22 k-points) on 16 vCPUs, summing to 8.1 min.", "r²SCAN+rVV10 single point with band energies, 2 runs (8 atoms, bands at 1 k-point): 7 s (32 k-points) and 12 s (4×4×4 k-mesh) on 4 vCPUs.", "HSE06 single point with band energies (8 atoms, 4×4×4 k-mesh, bands at 2 k-points): 31 s on 16 vCPUs (AMD EPYC).", "HSE06 single point, 2 runs (24 atoms, cell with vacuum): 66 s (4 k-points) and 1.9 min (6 k-points) on 16 vCPUs (Intel Xeon).", "Together these used 11 vCPU-hours.", "These runs were for 4 cuts of its faces together."]}}